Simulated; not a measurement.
{"formula": "NiCl2·4H2O", "space_group": "P2_1/c", "property": "magnetic ground state among collinear orders", "method": {"name": "r²SCAN+U+rVV10 (U = 2.4 eV on Ni)", "program": "dft", "known_error": "On oxides and halides with a U in our tests, it told rightly whether a magnet has a net moment or is an antiferromagnet in 158 of 184, missed measured ordered moments by 0.3 μB on average, and gave an order to 10 of 11 that really have none. Its competing phases and elements may have used any of our builds. Put on one zero, their energies agreed within 0.13 meV per atom in nine of ten, but about one magnetic run in fifty ended in another state."}, "notes": ["The moments are spins alone, and a site's is that within a sphere whose radius is about 0.4 of its atom's shortest bond.", "A label such as Cl1 counts that element's sites, in the structure's order.", "In our tests on oxides of divalent Mn or Ni, the gap in r²SCAN with a U was mostly too narrow, by up to 1.8 eV."], "caution": "Some of these results are doubtful; see the notes after them.", "values": {"magnetic_order": "antiferromagnetic", "kind_of_order_is_decided_in_this_method": true, "net_moment_μB_per_formula_unit": 0.0, "site_moments_μB": {"Ni": [1.71, -1.71], "Cl1": [0.03, -0.03], "Cl2": [0.03, -0.03]}, "list_of_orders": [{"order": "the ground state's order (spins opposed in none of the Ni–Ni pairs at 5.38 Å, none at 5.46 Å, half at 5.89 Å and all at 6.07 Å)", "energy_meV_per_magnetic_atom": -1.1}, {"order": "spins opposed in half of the Ni–Ni pairs at 5.38 Å, half at 5.46 Å, 1/4 at 5.89 Å and all at 6.07 Å", "energy_meV_per_magnetic_atom": -0.8}, {"order": "spins opposed in none of the Ni–Ni pairs at 5.38 Å, all at 5.46 Å, all at 5.89 Å and none at 6.07 Å", "energy_meV_per_magnetic_atom": -0.8}, {"order": "spins opposed in half of the Ni–Ni pairs at 5.38 Å, half at 5.46 Å, 3/4 at 5.89 Å and none at 6.07 Å", "energy_meV_per_magnetic_atom": -0.8}, {"order": "spins opposed in all of the Ni–Ni pairs at 5.38 Å, none at 5.46 Å, half at 5.89 Å and none at 6.07 Å", "energy_meV_per_magnetic_atom": -0.7}, {"order": "parallel spins", "energy_meV_per_magnetic_atom": 0}]}, "structure": {"cell": {"a": 5.888, "b": 9.086, "c": 11.396, "beta": 110.08}, "sites": [["Ni", "4e", 0.249, 0.1683, 0.2397], ["O", "4e", 0.0301, 0.6176, 0.1939], ["O", "4e", 0.1688, 0.5233, 0.6395], ["O", "4e", 0.4834, 0.0354, 0.3712], ["O", "4e", 0.4878, 0.7274, 0.3331], ["H", "4e", 0.0056, 0.1576, 0.3907], ["H", "4e", -0.0064, 0.0613, 0.9011], ["H", "4e", 0.0382, 0.5111, 0.1811], ["H", "4e", 0.2821, 0.5715, 0.6065], ["H", "4e", 0.3254, 0.688, 0.288], ["H", "4e", 0.3759, 0.5668, 0.0598], ["H", "4e", 0.4721, 0.1947, 0.0799], ["H", "4e", 0.5037, 0.0696, 0.6447], ["Cl", "4e", 0.0285, 0.6929, 0.9287], ["Cl", "4e", 0.3528, 0.1339, 0.8863]], "relaxed_in": "r²SCAN+U+rVV10 (U = 2.4 eV on Ni)", "starting_structure": "a calculated one from the Materials Project"}, "ground_state": {"method": "r²SCAN+U+rVV10", "program": "dft", "energy_above_hull_meV_per_atom": 0}, "notes_on_the_results": {"notes": ["By their coarse meshes of k-points, the list's energies can be several meV off.", "Spins are parallel out to 5.46 Å, and opposed in half of the Ni–Ni pairs at 5.89 Å and in all at 6.07 Å. The spins form alternating (001) layers, 5.4 Å apart.", "This is the lowest state found from 14 collinear starts. The list's distances and energies, per Ni, are from rougher runs with fewer k-points, on the structure relaxed from parallel spins. With the full k-points, and relaxed only where that promised a gain, this state lies 1.1 meV per Ni below parallel spins. Relaxing this order promised next to no gain, so its structure is the one to which the parallel start relaxed. The list leaves out further states, from −0.5 up."]}}